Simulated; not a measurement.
{"formula": "Y6RuCl10", "space_group": "P-1", "property": "refractive index and optical absorption", "method": {"name": "r²SCAN+rVV10 by independent particles, moved to HSE06's gap, without excitons, local fields, phonons or spin–orbit coupling", "program": "dft", "known_error": "We have no test on magnets, and in our tests on 54 other crystals with direct gaps over 1.2 eV, it missed the refractive index measured below the gap by 3% on average."}, "notes": ["In a magnet one shift for all transitions is crude, and those within an ion's own shell, which colour many such crystals, are missing.", "The onsets share the error of HSE06's gap. We have no test on such magnets, and in our tests on 44 magnetic insulators of 3d metals HSE06 missed the measured gap by 0.7 eV on average.", "The remaining notes are on the crystal's structure and ground state.", "r²SCAN+rVV10 can choose the wrong magnetic order, or give one to a crystal that really has none."], "caution": "Some of these results are doubtful; see the notes after them.", "structure": {"cell": {"a": 7.05, "b": 8.691, "c": 8.671, "alpha": 109.95, "beta": 97.19, "gamma": 107.37}, "sites": [["Y", "2i", 0.0205, 0.6864, 0.8936], ["Y", "2i", 0.1343, 0.0496, 0.7498], ["Y", "2i", 0.3884, 0.1551, 0.2013], ["Ru", "1a", 0, 0, 0], ["Cl", "2i", 0.0956, 0.373, 0.8323], ["Cl", "2i", 0.1919, 0.7306, 0.6343], ["Cl", "2i", 0.2572, 0.0804, 0.4606], ["Cl", "2i", 0.3738, 0.4743, 0.2863], ["Cl", "2i", 0.4464, 0.8221, 0.0793]], "relaxed_in": "r²SCAN+rVV10", "starting_structure": "a guess, made by putting other elements into another crystal's structure, and relaxing or resizing it with learned potentials"}, "values": {"refractive_index_at_long_wavelengths": 2.55, "electronic_permittivity": 6.49, "refractive_index_at_589_nm": 2.57, "refractive_index_at_589_nm_by_polarisation": {"at 34° from b": 2.4, "at 42° from c": 2.63, "at 51° from c": 2.7}, "birefringence_at_long_wavelengths": 0.222, "birefringence_at_589_nm": 0.295, "abbe_number": null, "onset_of_direct_absorption_at_1_per_μm_eV": 0.79, "onset_above_band_gap_eV": 0.09, "onset_of_direct_absorption_at_10_per_μm_eV": 1.09, "direct_absorption_at_589_nm_per_μm": 10, "efficiency_of_an_ideal_solar_cell_0.5_μm_thick_by_direct_absorption_percent": 20.1}, "ground_state": {"method": "r²SCAN+rVV10", "program": "dft", "energy_above_hull_meV_per_atom": 23, "magnetic_order": "antiferromagnetic"}, "notes_on_the_results": {"notes": ["Every transition is moved up by 0.36 eV, which makes the least direct gap 0.73 eV, as in HSE06. The band gap in HSE06 is 0.70 eV, and without phonons nothing is absorbed between the two.", "The transition across r²SCAN+rVV10's least direct gap is forbidden or nearly so: its Kane energy 2|p|²/m is under 0.01 eV. The first transition at that point whose mean Kane energy is 1 eV or more lies 2.69 eV higher.", "Some polarisation reaches 1 per μm at 0.76 eV, and at 0.99 eV all of them do, a spread of 0.23 eV. The first polarisation lies at 23° from b and the last at 54° from b, 62° apart. In between, the strongest absorption falls back to 1.2 per μm, at 0.91 eV.", "Up to 8 eV, the mean ε₂, smoothed by 0.1 eV, has 5 peaks, of which the lowest in energy and the most prominent are 4.2 at 1.1 eV, 3.9 at 2.7 eV, 4.4 at 3.3 eV and 4.9 at 5.3 eV.", "Light of 589 nm lies above the direct gap, so the index there is the real part of a complex one, which we haven't tested and which can change fast with the wavelength. The mean index rises by 0.1354 from 656 to 486 nm, for an Abbe number of 11.6, which doesn't count, since the crystal absorbs at or near those wavelengths.", "Sunlight (AM1.5G) offers 60.7 mA/cm² above the band gap of 0.70 eV, of which a film 500 nm thick on a mirror, with no reflection at its front, absorbs 51.9. With only the radiative loss of a perfect absorber with that gap, a film's efficiency would be 20.1%.", "Where absorption is strong near so narrow a direct gap, a small error in that gap changes the index greatly, even at long wavelengths. So the index, the permittivity and any birefringence may be far off.", "The remaining notes are on the crystal's structure and ground state.", "In r²SCAN+rVV10, a gap as narrow as this crystal's is often half the real one, or less."]}, "run_times": {"this_property": ["HSE06 single point with band energies (34 atoms, 6 k-points, bands at 7 k-points, spin-polarised): 1.9 min on 32 vCPUs (Intel Xeon).", "PBEsol+U single point (34 atoms, 4 k-points, spin-polarised): 23 s on 4 vCPUs (Intel Xeon).", "HSE06 single point (34 atoms, 6 k-points, spin-polarised): 83 s on 32 vCPUs (Intel Xeon).", "r²SCAN+rVV10 single point with independent-particle optics (34 atoms, 60 k-points, 386 bands, k·p interpolation between the k-points, spin-polarised): 5.5 min on 16 vCPUs (Intel Xeon).", "r²SCAN+rVV10 single point with independent-particle optics (34 atoms, 60 k-points, 1 k-point for the optics, 113 empty bands, spin-polarised): 4.6 min on 16 vCPUs (Intel Xeon).", "Together these used 4.5 vCPU-hours."]}}